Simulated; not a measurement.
{"formula": "Na2Ru(OH)6", "space_group": "P-3", "property": "magnetic ground state among collinear orders", "method": {"name": "r²SCAN+rVV10", "program": "dft", "known_error": "On insulators without a U in our tests, it told rightly whether a magnet has a net moment or is an antiferromagnet in 124 of 135, missed measured ordered moments by 0.4 μB on average, and gave an order to 9 of 22 that really have none. Its competing phases and elements may have used any of our builds. Put on one zero, their energies agreed within 0.13 meV per atom in nine of ten, but about one magnetic run in fifty ended in another state."}, "notes": ["The moments are spins alone, and a site's is that within a sphere whose radius is about 0.4 of its atom's shortest bond. That holds only a third to three quarters of a 4d or 5d ion's spin.", "Without a U, the gap in r²SCAN+rVV10 of a compound with moments on an open d shell can be several times too narrow."], "caution": "Some of these results are doubtful; see the notes after them.", "structure": {"cell": {"a": 5.801, "c": 4.518}, "sites": [["Na", "2d", "1/3", "2/3", 0.0484], ["Ru", "1a", 0, 0, 0], ["O", "6g", 0.0174, 0.2993, 0.7581], ["H", "6g", 0.1287, 0.3286, 0.5847]], "relaxed_in": "r²SCAN+rVV10", "starting_structure": "a calculated one, made by putting other elements into a structure from the Materials Project or the Crystallography Open Database and relaxing it with the learned potential PET-OMat"}, "values": {"magnetic_order": "antiferromagnetic", "kind_of_order_is_decided_in_this_method": true, "net_moment_μB_per_formula_unit": 0.0, "site_moments_μB": {"Ru": [1.22, -1.22]}, "list_of_orders": [{"order": "the ground state's order (spins opposed in all of the Ru–Ru pairs at 4.52 Å and 2/3 at 5.80 Å)", "energy_meV_per_magnetic_atom": -4.4}, {"order": "spins opposed in all of the Ru–Ru pairs at 4.52 Å and none at 5.80 Å", "energy_meV_per_magnetic_atom": -4.3}, {"order": "spins opposed in half of the Ru–Ru pairs at 4.52 Å and 2/3 at 5.80 Å", "energy_meV_per_magnetic_atom": -2.3}, {"order": "spins opposed in none of the Ru–Ru pairs at 4.52 Å and 2/3 at 5.80 Å", "energy_meV_per_magnetic_atom": -0.3}, {"order": "parallel spins", "energy_meV_per_magnetic_atom": 0}]}, "ground_state": {"method": "r²SCAN+rVV10", "program": "dft", "energy_above_hull_meV_per_atom": 11}, "notes_on_the_results": {"notes": ["By their coarse meshes of k-points, the list's energies can be several meV off.", "Spins are opposed in all of the Ru–Ru pairs at 4.52 Å and in 2/3 at 5.80 Å. The spins form alternating (011) layers, 3.4 Å apart.", "This is the lowest state found from six collinear starts. The list's distances and energies, per Ru, are from rougher runs with fewer k-points, on the structure relaxed from parallel spins. With the two compared states relaxed and with the full k-points, this state lies 4.4 meV per Ru below parallel spins. The list leaves out the state without moments, which lies at +868.", "The ground state leaves out spin–orbit coupling, which is strong on Ru, and can change or remove the moments, and with them the order and any gap."]}}